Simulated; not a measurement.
{"formula": "Be2PN3", "space_group": "Cmc2_1", "property": "point defect", "of": {"defect": "C on N's site", "site": ["N", "4a", 0, 0.3509, 0.8554]}, "method": {"name": "r²SCAN supercell at one k-point, searched from several starting structures in PBEsol, corrected for its size, and set against HSE06's band edges", "program": "VASP 6.6.1, with our DFT code for the band edges and the permittivity, and pydefect 0.10.1 for the correction", "known_error": "Twenty-four acceptors' levels were 0.26 eV from measured ones on average, and mostly too deep; formation energies were 0.5 eV off for Schottky and Frenkel pairs, nearly all in halides, and a like calculation of neutral oxygen vacancies was 0.8 eV off."}, "notes": ["Charges from +1 to −1 were calculated, in a supercell of 96 atoms whose images lie 9.7 Å apart. There, at one mean-value k-point, away from Γ, VASP relaxed eleven defect structures with PBEsol, and then, with r²SCAN, the best at each charge that the defect held. A relaxation stops, often at its first step in the second functional, once it is predicted to gain under 4 meV more in the first or 8 meV in the second, and that gain is counted. One that runs out of steps may have up to 50 meV left. The size correction (after Kumagai and Oba) uses a static permittivity of 8.3 to 9.4 by axis. Of two sites it is on the one that is lowest at a charge of −1, by 1.33 eV in PBEsol. Its other charges were started only there, and on another site its levels may differ.", "The remaining notes are on the crystal's structure and ground state.", "The gap in r²SCAN is typically 20 to 30% too narrow, by our tests."], "caution": "Some of these results are doubtful; see the notes after them.", "values": {"host_band_gap_eV": 6.33, "stable_charges": [1, 0, -1], "transition_levels": [{"charges": "+1/0", "above_valence_band_eV": 0.57, "below_conduction_band_eV": 5.75}, {"charges": "0/-1", "above_valence_band_eV": 1.88, "below_conduction_band_eV": 4.45}], "formation_energy_with_fermi_level_at_valence_band_top_eV": {"+1": 1.59, "0": 2.16, "-1": 4.04}, "formation_energy_with_fermi_level_in_mid_gap_eV": 0.87, "growth_for_these_energies": {"favours_the_defect": "most", "chemical_potentials_from_elements_at_0_K_eV": {"C": 0.0, "N": -1.68}, "in_equilibrium_with": ["elemental C", "solid Be₃N₂ from the Materials Project", "solid BeP₂ from the Materials Project"]}, "unpaired_electrons": {"+1": null, "0": 1, "-1": 0}, "capture_of_a_carrier": {"charge_before": 0, "captures": "electron", "zero_phonon_line_eV": 4.45, "relaxation_energy_eV": 0.87, "mean_phonon_energy_meV": 103, "huang_rhys_factor": 8.4, "classical_barrier_to_nonradiative_capture_eV": 3.69, "emission_peak_if_radiative_eV": 3.58, "emission_width_at_300_K_eV": 0.72}}, "structure": {"cell": {"a": 8.428, "b": 4.873, "c": 4.564}, "sites": [["Be", "8b", 0.1714, 0.1613, 0], ["P", "4a", 0, 0.3236, 0.484], ["N", "4a", 0, 0.3509, 0.8554], ["N", "8b", 0.16, 0.1733, 0.3794]], "relaxed_in": "r²SCAN", "starting_structure": "a calculated one, made by putting other elements into a structure from the Materials Project or the Crystallography Open Database and relaxing it with the learned potential PET-OMat"}, "ground_state": {"method": "r²SCAN", "program": "our DFT code", "energy_above_hull_meV_per_atom": 0, "magnetic_order": "none"}, "notes_on_the_results": {"notes": ["Aligned by the mean electrostatic potential, HSE06's valence-band top lies 0.71 eV below r²SCAN's, and its conduction-band bottom 0.08 eV above r²SCAN's, whose gap is 5.53 eV with the supercell's settings. Unless it is said below, a deep level stays put while those edges move, so its depth changes by that edge's shift.", "At a charge of −1, it has 2 P at 1.69 Å and 2 Be at 1.79 Å, where N had 2 P at 1.70 Å and 2 Be at 1.84 Å. At a charge of 0, with one unpaired electron and 49% of the atoms' spin on one C, it has 2 P at 1.73 Å and 2 Be at 1.91 Å, where N had 2 P at 1.70 Å and 2 Be at 1.84 Å. At a charge of +1, with two unpaired electrons and 44% of the atoms' spin on one C, it has 2 P at 1.77 Å and 2 Be at 2.01 Å, where N had 2 P at 1.70 Å and 2 Be at 1.84 Å.", "At a charge of 0 the defect can capture an electron from the conduction-band bottom, which frees 4.45 eV. The atoms then move, by 0.8 amu^½ Å in mass-weighted distance, and give 0.87 eV to phonons, so the emission peaks at 3.58 eV. Of that relaxation, 0.25 eV is the correction for the cell's size, mostly for the ions' polarisation beyond it. The motion and its forces are only those within the cell. By the forces that set off that motion, the phonons' mean energy is 103 meV, and so the Huang–Rhys factor is 8.4. That makes the band 0.71 eV wide at half its height in the cold, and 0.72 eV at 300 K. The two states' parabolas cross 3.7 eV up, which is the classical barrier to capture without light. Any error in HSE06's gap passes into these energies. Stiff modes rule the phonons' mean energy, so the Huang–Rhys factor is a lower bound. The electron is taken from its band's edge, though by this method it first traps itself in this crystal, by perhaps 0.21 eV, which would lower the zero-phonon line by as much. In our tests in GaN, this method's emission peaks were 0.15 to 0.9 eV too low.", "The spin isn't settled, since with no unpaired electrons the charge of +1 lies only about 0.02 eV higher than with two.", "N₂ is taken as no richer than at 1000 K and 1 bar, and all else is at 0 K. With the Fermi level less than 2.29 eV below the conduction-band bottom its energy is below zero, so it would form until it had pushed the Fermi level back.", "The level (+1/0) lies inside r²SCAN's own valence band, and would leave the gap if it moved with that edge to HSE06's. Each charge's spin was chosen at a k-point that splits degenerate levels, and in PBEsol unless another came close there, so a higher one may be the true one. Only the nearest neighbours are listed, so longer bonds may be left out. HSE06 often makes so wide a gap too narrow, by a few tenths of an eV or, in the widest, by over 2 eV, so levels may lie further from one edge or both than is given, and one just inside the true gap may be missed. The edges' error also passes into the formation energies of charged states, and of those with a shallow or localised carrier."]}, "run_times": {"this_property": ["Our DFT code, r²SCAN single point (12 atoms, 90 k-points): 3 s on 4 vCPUs (AMD EPYC 9R45).", "Our DFT code, HSE06 single point with band energies (12 atoms, 64 k-points, bands at 4 k-points): 15 s on 16 vCPUs (AMD EPYC).", "Our DFT code, r²SCAN single point with band energies (12 atoms, 216 k-points, bands at 4 k-points): 4 s on 4 vCPUs (AMD EPYC 9R45).", "Our DFT code, r²SCAN DFPT Γ-point phonons, permittivity and Born charges with their ground state (12 atoms, 90 k-points, further k-points of its own for the field's response): 14 s on 16 vCPUs (AMD EPYC).", "pydefect, finite-size charge corrections, 13 runs: 2 s each on 4 vCPUs (Intel Xeon), summing to 26 s.", "Its runs, timed or not, include those on the perfect crystal, and any on an element, but not those behind its hull of competing phases."]}}